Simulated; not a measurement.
{"formula": "PaS2I", "space_group": "Pmmn", "property": "phonon spectrum", "method": {"name": "harmonic phonons by finite displacements in r²SCAN+rVV10", "program": "The DFT code for the forces and phonopy 4.13 for the interpolation, with our own scripts for the force constants and sums", "known_error": "In our tests of r²SCAN on insulators without moments, the highest optical frequency at Γ, without any longitudinal shift, was typically 1.3% from the measured one (91 crystals) and the entropy at 298 K 1.2% (62), with nine in ten within about 6 and 4%, but one soft polar mode was 30% too low."}, "notes": ["The force constants are from frozen waves at 8 distinct wavevectors, on a superlattice that is at least 8 Å across.", "The LO–TO splitting is from Born charges and ε∞ found by perturbation theory with r²SCAN.", "The optical frequencies at Γ are without the shift of the longitudinal modes.", "The sums over the modes are given whether or not the crystal survives to each temperature, and leave out anharmonicity and thermal expansion.", "An instability between the calculated wavevectors could be missed, as could a weak one to a uniform strain.", "The Debye temperature is that of a Debye spectrum with the same mean frequency, and can lie far from the usual one, which rests on the sound waves.", "The dispersion's lines are in the reciprocal axes of the conventional cell, and run from Γ up to the wave that doubles the primitive cell. A point with * is interpolated, which is least sure for the lowest branches, and can make a real mode imaginary. At ζ = 0 the longitudinal modes have their shift for that direction. On a superlattice under 10 Å across, a low mode with * can be off by half or more, as one was in our test of HfVGe.", "Wavevectors q are in the reciprocal axes of the conventional cell.", "The vibrations are calculated without spin–orbit coupling, which can shift them with such heavy atoms.", "The remaining notes are on the crystal's structure and ground state.", "Few compounds of Pa have been made, so a missing competing phase is likelier than usual.", "The ground state's two gaps alone don't show whether spin–orbit coupling has inverted the bands.", "With spin–orbit coupling a gap in r²SCAN+rVV10 is usually too narrow, unless the bands are inverted, so it needn't be nearer the real one than the gap without."], "caution": "Some of these results are doubtful; see the notes after them.", "values": {"has_imaginary_modes": false, "highest_frequency_cm-1": 337, "optical_frequencies_at_gamma_cm-1": [46, 57, 58, 69, 76, 84, 95, 151, 168, 200, 208, 216, 219, 225, 245, 248, 255, 266, 271, 284, 331], "highest_longitudinal_frequency_at_gamma_cm-1": 337, "frequencies_at_zone_boundary_cm-1": {"q = (0, 0, 1/2)": [19, 25, 31, 39, 47, 65, 68, 72, 83, 96, 164, 168, 201, 208, 217, 219, 225, 248, 252, 254, 266, 271, 284, 336], "q = (0, 1/2, 1/2)": [35, 35, 43, 43, 63, 63, 67, 67, 96, 96, 157, 157, 215, 215, 223, 223, 241, 241, 260, 260, 268, 268, 312, 312], "q = (0, 1/2, 0)": [43, 43, 43, 43, 57, 57, 67, 67, 95, 95, 157, 157, 215, 215, 223, 223, 241, 241, 260, 260, 268, 268, 316, 316], "q = (1/2, 1/2, 1/2)": [48, 48, 68, 68, 70, 70, 79, 79, 122, 122, 146, 146, 219, 219, 220, 220, 245, 245, 249, 249, 266, 266, 315, 315], "q = (1/2, 1/2, 0)": [48, 48, 67, 67, 68, 68, 79, 79, 122, 122, 148, 148, 219, 219, 219, 219, 245, 245, 249, 249, 266, 266, 316, 316], "q = (1/2, 0, 0)": [56, 56, 61, 61, 70, 70, 87, 87, 119, 119, 149, 149, 186, 186, 216, 216, 243, 243, 257, 257, 274, 274, 325, 325], "q = (1/2, 0, 1/2)": [56, 56, 58, 58, 73, 73, 87, 87, 119, 119, 149, 149, 185, 185, 216, 216, 244, 244, 257, 257, 274, 274, 323, 323]}, "dispersion_cm-1": {"(ζ, 0, 0)": {"ζ = 0": [0, 0, 0, 46, 57, 60, 69, 76, 84, 95, 151, 168, 200, 208, 216, 225, 245, 248, 255, 266, 271, 284, 312, 331], "ζ = 1/8*": [19, 19, 36, 48, 60, 63, 68, 77, 93, 97, 149, 165, 199, 205, 215, 223, 240, 248, 255, 269, 274, 278, 318, 328], "ζ = 1/4*": [36, 37, 55, 56, 63, 65, 73, 86, 100, 110, 147, 160, 196, 198, 215, 219, 236, 249, 255, 265, 269, 282, 323, 325], "ζ = 3/8*": [48, 53, 60, 61, 66, 70, 73, 99, 106, 121, 147, 154, 186, 192, 215, 216, 238, 248, 256, 260, 268, 281, 322, 327], "ζ = 1/2": [56, 56, 61, 61, 70, 70, 87, 87, 119, 119, 149, 149, 186, 186, 216, 216, 243, 243, 257, 257, 274, 274, 325, 325]}, "(0, ζ, 0)": {"ζ = 0": [0, 0, 0, 47, 57, 58, 69, 76, 84, 95, 151, 168, 201, 208, 216, 219, 245, 248, 255, 266, 271, 284, 300, 331], "ζ = 1/8*": [10, 12, 22, 51, 57, 59, 68, 74, 82, 97, 151, 166, 203, 208, 218, 219, 244, 247, 255, 266, 271, 282, 302, 330], "ζ = 1/4*": [21, 23, 37, 54, 59, 60, 65, 72, 78, 101, 152, 163, 209, 210, 218, 222, 241, 246, 255, 266, 270, 276, 305, 326], "ζ = 3/8*": [32, 34, 45, 50, 58, 61, 63, 72, 83, 101, 154, 160, 212, 216, 217, 225, 239, 244, 256, 267, 268, 270, 310, 321], "ζ = 1/2": [43, 43, 43, 43, 57, 57, 67, 67, 95, 95, 157, 157, 215, 215, 223, 223, 241, 241, 260, 260, 268, 268, 316, 316]}, "(0, 0, ζ)": {"ζ = 0": [0, 0, 0, 46, 57, 58, 69, 76, 84, 95, 166, 168, 200, 208, 216, 219, 225, 248, 253, 255, 266, 271, 284, 337], "ζ = 1/8*": [7, 8, 11, 45, 54, 61, 69, 75, 84, 95, 165, 168, 200, 208, 216, 219, 225, 248, 252, 255, 266, 271, 284, 337], "ζ = 1/4*": [13, 16, 21, 43, 51, 63, 69, 74, 83, 95, 165, 168, 200, 208, 216, 219, 225, 248, 252, 254, 266, 271, 284, 336], "ζ = 3/8*": [17, 22, 29, 40, 48, 65, 68, 73, 83, 96, 164, 168, 200, 208, 217, 219, 225, 248, 252, 254, 266, 271, 284, 336], "ζ = 1/2": [19, 25, 31, 39, 47, 65, 68, 72, 83, 96, 164, 168, 201, 208, 217, 219, 225, 248, 252, 254, 266, 271, 284, 336]}}, "density_of_states": {"bin_width_cm-1": 20, "percent_of_modes": [0, 3, 12, 15, 6, 4, 1, 7, 1, 2, 9, 9, 9, 11, 2, 4, 3]}, "mean_frequency_cm-1": 167, "mean_frequency_by_element_cm-1": {"Pa": 111, "S": 240, "I": 79}, "debye_temperature_of_the_mean_frequency_K": 321, "widest_gap_cm-1": 23, "branch_groups": [{"branches": 10, "range_cm-1": [0, 122], "kinetic_energy_percent": {"I": 47, "Pa": 45}}, {"branches": 2, "range_cm-1": [145, 168], "kinetic_energy_percent": {"I": 64, "Pa": 26}}, {"branches": 12, "range_cm-1": [185, 337], "kinetic_energy_percent": {"S": 92}}], "zero_point_energy_meV_per_atom": 31.1, "vibrational_free_energy_meV_per_atom": {"50 K": 30, "100 K": 25, "200 K": 3, "298 K": -30, "600 K": -172, "1000 K": -420}, "vibrational_entropy_J_per_K_mol_atoms": {"50 K": 5.9, "100 K": 14.2, "200 K": 27.3, "298 K": 36.3, "600 K": 53.1, "1000 K": 65.7}, "isochoric_heat_capacity_J_per_K_mol_atoms": {"50 K": 8.6, "100 K": 15.6, "200 K": 21.6, "298 K": 23.3, "600 K": 24.5, "1000 K": 24.8}, "isochoric_specific_heat_at_298_K_J_per_g_K": 0.221, "mean_on_site_force_constant_N_per_m": {"Pa": 224, "S": 115, "I": 62}, "rms_displacement_along_one_axis_at_298_K_Å": {"Pa": 0.087, "S": 0.097, "I": 0.133}, "rms_displacement_along_one_axis_at_0_K_Å": {"Pa": 0.03, "S": 0.051, "I": 0.046}, "rms_displacement_by_axis_at_298_K_Å": {"Pa": {"a": 0.078, "b": 0.082, "c": 0.099}, "S": {"a": 0.091, "b": 0.091, "c": 0.108}, "I": {"a": 0.14, "b": 0.15, "c": 0.104}}}, "structure": {"origin_choice": 2, "cell": {"a": 4.202, "b": 6.655, "c": 8.534}, "sites": [["Pa", "2a", 0.25, 0.25, 0.1068], ["S", "4e", 0.25, 0.4993, 0.852], ["I", "2a", 0.25, 0.25, 0.4481]], "relaxed_in": "r²SCAN+rVV10", "starting_structure": "a calculated one from the Alexandria database"}, "ground_state": {"method": "r²SCAN+rVV10", "program": "dft", "energy_above_hull_meV_per_atom": 0, "magnetic_order": "none"}, "notes_on_the_results": {"notes": ["The zone's boundary is listed only where a wave doubles the cell. The softest mode there has 65% of its kinetic energy on Pa, 18% on I and 17% on S, and moves the atoms mostly along a.", "The displacements are rough, since they rest on long waves that slide layers, chains or molecules past one another.", "The remaining notes are on the crystal's structure and ground state.", "The crystal's relaxation moved far from the starting structure.", "At its size, the gap in r²SCAN+rVV10 is typically 20 to 40% too narrow, by our tests, and can be under half the real one."]}, "run_times": {"this_property": ["r²SCAN+rVV10 single point (8 atoms, 256 k-points): 44 s on 4 vCPUs (Intel Xeon).", "r²SCAN+rVV10 single point, 36 runs: from 16 s (8 atoms, 256 k-points) to 76 s (16 atoms, 128 k-points) on 16 vCPUs, summing to 27 min.", "r²SCAN DFPT permittivity and Born charges with their ground state (8 atoms, 96 k-points, 384-point k-mesh for the field's response in a reduced basis, 576-point k-mesh for the sum of the electric susceptibility): 2.6 min on 16 vCPUs (Intel Xeon).", "phonopy, phonon spectrum and thermal properties from given force constants (8 atoms): 1 s on 4 vCPUs (AMD EPYC).", "phonopy, phonon density of states from given force constants (8 atoms): 1 s on 4 vCPUs (AMD EPYC).", "phonopy, phonon dispersion from given force constants (8 atoms): 1 s on 4 vCPUs (AMD EPYC).", "Together these used 7.8 vCPU-hours."]}}